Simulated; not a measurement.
{"formula": "K2C3O3N3H", "space_group": "Cmcm", "property": "infrared spectrum", "method": {"name": "r²SCAN, from the harmonic vibrations at Γ and the Born charges", "program": "dft", "known_error": "In our tests of r²SCAN on 200 measured infrared and Raman lines of 41 crystals, half of the frequencies were within 1.6% and nine in ten within 7%, soft ones worst, but no intensity was compared with a measurement."}, "notes": ["By symmetry, the optical modes are 11Ag + 12B1g + 5B2g + 8B3g, seen in Raman spectra alone; 8B1u + 11B2u + 10B3u, seen in infrared spectra alone; and 4Au, seen in neither.", "Only a few kinds of bond are examined in naming a mode's motion, so it may also stretch others.", "The lines are at their harmonic, transverse frequencies. Stability away from Γ wasn't calculated. Intensities are areas, averaged over directions and for a mole of the formula as it's written. A relative one has the largest as 100, and is null where symmetry forbids the line. Brackets give the direction of the field that is absorbed. Only the main shares of the kinetic energy are given.", "Harmonic stretches of bonds to H lie several per cent above the real ones.", "The remaining notes are on the crystal's structure and ground state.", "The gap in r²SCAN is typically 20 to 30% too narrow, by our tests."], "caution": "Some of these results are doubtful; see the notes after them.", "values": {"infrared_active_lines": 29, "strongest_line_cm-1": 1454, "its_intensity_km_per_mol": 2169, "total_intensity_km_per_mol": 9164, "highest_polar_longitudinal_frequency_cm-1": 3386, "lines": [{"frequency_cm-1": 67, "symmetry": "Ag", "relative_intensity": null, "raman_active": true, "kinetic_energy": "O 37%, N 33%, C 28%", "motion": "shifts C₃HO₃N₃ groups"}, {"frequency_cm-1": 72, "symmetry": "B1u (∥ c)", "relative_intensity": 0, "raman_active": false, "kinetic_energy": "K 88%"}, {"frequency_cm-1": 83, "symmetry": "B1g", "relative_intensity": null, "raman_active": true, "kinetic_energy": "O 45%, N 26%, C 22%", "motion": "shifts C₃HO₃N₃ groups"}, {"frequency_cm-1": 87, "symmetry": "B3g", "relative_intensity": null, "raman_active": true, "kinetic_energy": "K 45%, O 26%, N 21%"}, {"frequency_cm-1": 87, "symmetry": "B2g", "relative_intensity": null, "raman_active": true, "kinetic_energy": "K 42%, O 33%, N 16%", "motion": "turns C₃HO₃N₃ groups"}, {"frequency_cm-1": 88, "symmetry": "B1u (∥ c)", "relative_intensity": 0, "raman_active": false, "kinetic_energy": "O 64%", "motion": "turns C₃HO₃N₃ groups"}, {"frequency_cm-1": 90, "symmetry": "B2g", "relative_intensity": null, "raman_active": true, "kinetic_energy": "K 96%"}, {"frequency_cm-1": 94, "symmetry": "Au", "relative_intensity": null, "raman_active": false, "kinetic_energy": "K 86%"}, {"frequency_cm-1": 116, "symmetry": "B1g", "relative_intensity": null, "raman_active": true, "kinetic_energy": "O 47%, N 18%, K 18%"}, {"frequency_cm-1": 116, "symmetry": "B3g", "relative_intensity": null, "raman_active": true, "kinetic_energy": "N 45%, K 28%"}, {"frequency_cm-1": 116, "symmetry": "B2u (∥ b)", "relative_intensity": 6, "raman_active": false, "kinetic_energy": "K 62%"}, {"frequency_cm-1": 120, "symmetry": "B1u (∥ c)", "relative_intensity": 4, "raman_active": false, "kinetic_energy": "K 60%, N 21%"}, {"frequency_cm-1": 122, "symmetry": "B3u (∥ a)", "relative_intensity": 3, "raman_active": false, "kinetic_energy": "O 49%, K 22%, N 16%", "motion": "turns C₃HO₃N₃ groups"}, {"frequency_cm-1": 126, "symmetry": "B2g", "relative_intensity": null, "raman_active": true, "kinetic_energy": "K 62%, O 21%"}, {"frequency_cm-1": 129, "symmetry": "B1g", "relative_intensity": null, "raman_active": true, "kinetic_energy": "K 90%"}, {"frequency_cm-1": 129, "symmetry": "Ag", "relative_intensity": null, "raman_active": true, "kinetic_energy": "K 98%"}, {"frequency_cm-1": 139, "symmetry": "B3g", "relative_intensity": null, "raman_active": true, "kinetic_energy": "N 32%, K 25%, O 22%"}, {"frequency_cm-1": 148, "symmetry": "Au", "relative_intensity": null, "raman_active": false, "kinetic_energy": "O 51%, N 21%", "motion": "turns C₃HO₃N₃ groups"}, {"frequency_cm-1": 164, "symmetry": "B1g", "relative_intensity": null, "raman_active": true, "kinetic_energy": "K 85%"}, {"frequency_cm-1": 165, "symmetry": "B3u (∥ a)", "relative_intensity": 4, "raman_active": false, "kinetic_energy": "K 40%, O 33%"}, {"frequency_cm-1": 176, "symmetry": "B1u (∥ c)", "relative_intensity": 1, "raman_active": false, "kinetic_energy": "N 70%, O 25%", "motion": "bends C₃HO₃N₃ groups"}, {"frequency_cm-1": 180, "symmetry": "B2u (∥ b)", "relative_intensity": 0, "raman_active": false, "kinetic_energy": "K 99%"}, {"frequency_cm-1": 183, "symmetry": "B3g", "relative_intensity": null, "raman_active": true, "kinetic_energy": "O 50%, N 44%", "motion": "bends C₃HO₃N₃ groups"}, {"frequency_cm-1": 221, "symmetry": "Au", "relative_intensity": null, "raman_active": false, "kinetic_energy": "N 70%, O 28%", "motion": "bends C₃HO₃N₃ groups"}, {"frequency_cm-1": 231, "symmetry": "B1u (∥ c)", "relative_intensity": 1, "raman_active": false, "kinetic_energy": "O 61%, N 33%", "motion": "bends C₃HO₃N₃ groups"}, {"frequency_cm-1": 242, "symmetry": "B3g", "relative_intensity": null, "raman_active": true, "kinetic_energy": "O 79%, N 20%", "motion": "bends C₃HO₃N₃ groups"}, {"frequency_cm-1": 253, "symmetry": "B2g", "relative_intensity": null, "raman_active": true, "kinetic_energy": "N 65%, O 34%", "motion": "bends C₃HO₃N₃ groups"}, {"frequency_cm-1": 429, "symmetry": "B2u (∥ b)", "relative_intensity": 2, "raman_active": false, "kinetic_energy": "O 84%", "motion": "bends C₃HO₃N₃ groups"}, {"frequency_cm-1": 429, "symmetry": "Ag", "relative_intensity": null, "raman_active": true, "kinetic_energy": "O 84%", "motion": "bends C₃HO₃N₃ groups"}, {"frequency_cm-1": 442, "symmetry": "B3u (∥ a)", "relative_intensity": 0, "raman_active": false, "kinetic_energy": "O 81%, N 15%", "motion": "bends C₃HO₃N₃ groups"}, {"frequency_cm-1": 442, "symmetry": "B1g", "relative_intensity": null, "raman_active": true, "kinetic_energy": "O 81%", "motion": "bends C₃HO₃N₃ groups"}, {"frequency_cm-1": 568, "symmetry": "B3u (∥ a)", "relative_intensity": 0, "raman_active": false, "kinetic_energy": "N 39%, O 34%, C 26%", "motion": "bends C₃HO₃N₃ groups"}, {"frequency_cm-1": 569, "symmetry": "B1g", "relative_intensity": null, "raman_active": true, "kinetic_energy": "N 39%, O 34%, C 26%", "motion": "bends C₃HO₃N₃ groups"}, {"frequency_cm-1": 595, "symmetry": "B2u (∥ b)", "relative_intensity": 6, "raman_active": false, "kinetic_energy": "N 43%, O 29%, C 27%", "motion": "bends C₃HO₃N₃ groups"}, {"frequency_cm-1": 596, "symmetry": "Ag", "relative_intensity": null, "raman_active": true, "kinetic_energy": "N 43%, O 29%, C 27%", "motion": "bends C₃HO₃N₃ groups"}, {"frequency_cm-1": 720, "symmetry": "B1g", "relative_intensity": null, "raman_active": true, "kinetic_energy": "C 37%, O 31%, N 29%", "motion": "bends C₃HO₃N₃ groups"}, {"frequency_cm-1": 722, "symmetry": "B2u (∥ b)", "relative_intensity": 0, "raman_active": false, "kinetic_energy": "O 73%, C 25%", "motion": "bends C₃HO₃N₃ groups"}, {"frequency_cm-1": 723, "symmetry": "Ag", "relative_intensity": null, "raman_active": true, "kinetic_energy": "O 74%, C 24%", "motion": "bends C₃HO₃N₃ groups"}, {"frequency_cm-1": 723, "symmetry": "B3u (∥ a)", "relative_intensity": 0, "raman_active": false, "kinetic_energy": "C 36%, O 32%, N 29%", "motion": "bends C₃HO₃N₃ groups"}, {"frequency_cm-1": 777, "symmetry": "B1u (∥ c)", "relative_intensity": 3, "raman_active": false, "kinetic_energy": "C 57%, H 35%", "motion": "bends C₃HO₃N₃ groups"}, {"frequency_cm-1": 779, "symmetry": "B2g", "relative_intensity": null, "raman_active": true, "kinetic_energy": "C 84%", "motion": "bends C₃HO₃N₃ groups"}, {"frequency_cm-1": 794, "symmetry": "Au", "relative_intensity": null, "raman_active": false, "kinetic_energy": "C 83%", "motion": "bends C₃HO₃N₃ groups"}, {"frequency_cm-1": 794, "symmetry": "B3g", "relative_intensity": null, "raman_active": true, "kinetic_energy": "C 80%", "motion": "bends C₃HO₃N₃ groups"}, {"frequency_cm-1": 795, "symmetry": "B1u (∥ c)", "relative_intensity": 8, "raman_active": false, "kinetic_energy": "C 64%, N 25%", "motion": "bends C₃HO₃N₃ groups"}, {"frequency_cm-1": 822, "symmetry": "B3g", "relative_intensity": null, "raman_active": true, "kinetic_energy": "C 46%, N 25%, H 24%", "motion": "bends C₃HO₃N₃ groups"}, {"frequency_cm-1": 838, "symmetry": "B3g", "relative_intensity": null, "raman_active": true, "kinetic_energy": "H 61%, C 27%", "motion": "bends C₃HO₃N₃ groups"}, {"frequency_cm-1": 858, "symmetry": "B1u (∥ c)", "relative_intensity": 0, "raman_active": false, "kinetic_energy": "H 54%, C 32%", "motion": "bends C₃HO₃N₃ groups"}, {"frequency_cm-1": 974, "symmetry": "B2u (∥ b)", "relative_intensity": 2, "raman_active": false, "kinetic_energy": "N 95%", "motion": "stretches C–N symmetrically"}, {"frequency_cm-1": 975, "symmetry": "Ag", "relative_intensity": null, "raman_active": true, "kinetic_energy": "N 95%", "motion": "stretches C–N symmetrically"}, {"frequency_cm-1": 1082, "symmetry": "B1g", "relative_intensity": null, "raman_active": true, "kinetic_energy": "N 55%, H 20%", "motion": "stretches C–N"}, {"frequency_cm-1": 1084, "symmetry": "B3u (∥ a)", "relative_intensity": 0, "raman_active": false, "kinetic_energy": "N 56%, H 20%", "motion": "stretches C–N"}, {"frequency_cm-1": 1137, "symmetry": "Ag", "relative_intensity": null, "raman_active": true, "kinetic_energy": "N 68%, O 20%", "motion": "stretches C–N"}, {"frequency_cm-1": 1138, "symmetry": "B2u (∥ b)", "relative_intensity": 0, "raman_active": false, "kinetic_energy": "N 69%, O 20%", "motion": "stretches C–N"}, {"frequency_cm-1": 1261, "symmetry": "B3u (∥ a)", "relative_intensity": 0, "raman_active": false, "kinetic_energy": "N 54%, C 41%", "motion": "stretches C–N antisymmetrically"}, {"frequency_cm-1": 1261, "symmetry": "B1g", "relative_intensity": null, "raman_active": true, "kinetic_energy": "N 53%, C 41%", "motion": "stretches C–N antisymmetrically"}, {"frequency_cm-1": 1358, "symmetry": "B1g", "relative_intensity": null, "raman_active": true, "kinetic_energy": "C 48%, H 29%"}, {"frequency_cm-1": 1374, "symmetry": "B3u (∥ a)", "relative_intensity": 49, "raman_active": false, "kinetic_energy": "C 39%, H 38%"}, {"frequency_cm-1": 1431, "symmetry": "B1g", "relative_intensity": null, "raman_active": true, "kinetic_energy": "C 35%, N 33%, H 20%", "motion": "stretches C–N"}, {"frequency_cm-1": 1436, "symmetry": "B3u (∥ a)", "relative_intensity": 10, "raman_active": false, "kinetic_energy": "C 47%, N 32%", "motion": "stretches C–N"}, {"frequency_cm-1": 1454, "symmetry": "B2u (∥ b)", "relative_intensity": 100, "raman_active": false, "kinetic_energy": "C 70%, O 28%", "motion": "stretches C–O"}, {"frequency_cm-1": 1478, "symmetry": "Ag", "relative_intensity": null, "raman_active": true, "kinetic_energy": "C 65%, O 22%"}, {"frequency_cm-1": 1492, "symmetry": "B2u (∥ b)", "relative_intensity": 49, "raman_active": false, "kinetic_energy": "C 62%, N 31%", "motion": "stretches C–N"}, {"frequency_cm-1": 1496, "symmetry": "Ag", "relative_intensity": null, "raman_active": true, "kinetic_energy": "C 65%, N 26%"}, {"frequency_cm-1": 1620, "symmetry": "B3u (∥ a)", "relative_intensity": 63, "raman_active": false, "kinetic_energy": "C 51%, H 25%", "motion": "stretches C–O"}, {"frequency_cm-1": 1629, "symmetry": "B1g", "relative_intensity": null, "raman_active": true, "kinetic_energy": "C 53%, H 24%", "motion": "stretches C–O"}, {"frequency_cm-1": 1640, "symmetry": "Ag", "relative_intensity": null, "raman_active": true, "kinetic_energy": "C 74%, O 23%", "motion": "stretches C–O"}, {"frequency_cm-1": 1641, "symmetry": "B2u (∥ b)", "relative_intensity": 19, "raman_active": false, "kinetic_energy": "C 74%, O 20%", "motion": "stretches C–O"}, {"frequency_cm-1": 3354, "symmetry": "B2u (∥ b)", "relative_intensity": 86, "raman_active": false, "kinetic_energy": "H 92%", "motion": "stretches N–H"}, {"frequency_cm-1": 3355, "symmetry": "Ag", "relative_intensity": null, "raman_active": true, "kinetic_energy": "H 92%", "motion": "stretches N–H"}]}, "structure": {"cell": {"a": 13.087, "b": 6.631, "c": 6.84}, "sites": [["K", "8e", 0.177, 0, 0], ["C", "4c", 0, 0.2455, 0.25], ["C", "8g", 0.0926, 0.5415, 0.25], ["O", "4c", 0, 0.0535, 0.25], ["O", "8g", 0.1726, 0.6467, 0.25], ["N", "4c", 0, 0.6402, 0.25], ["N", "8g", 0.0926, 0.3396, 0.25], ["H", "4c", 0, 0.794, 0.25]], "relaxed_in": "r²SCAN", "starting_structure": "a measured one from the Crystallography Open Database"}, "ground_state": {"method": "r²SCAN", "program": "dft", "energy_above_hull_meV_per_atom": 0, "magnetic_order": "none"}, "notes_on_the_results": {"notes": ["The second strongest line, at 3354 cm⁻¹, is 86% as strong as the strongest, so a small error could make them change places.", "The Born charges, as means over directions and each element's atoms, are 1.26 for K, 1.86 for C, −1.56 for O, −1.35 for N and 0.63 for H. A line's dipole needn't follow from the mean Born charges, since their principal values run from 0.34 to 3.45 for C, from −3.41 to −0.77 for O, from −2.59 to −0.37 for N and from 0.14 to 1.39 for H."]}, "run_times": {"this_property": ["r²SCAN DFPT Γ-point phonons, permittivity and Born charges with their ground state (24 atoms, 36 k-points, further k-points of its own for the field's response): 28 s on 16 vCPUs (AMD EPYC)."]}}